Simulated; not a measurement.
{"formula": "Na2Nb2(P2O7)3", "space_group": "P6_3/m", "property": "electric field gradients and quadrupole couplings", "method": {"name": "r²SCAN", "program": "dft", "known_error": "In our tests on 74 crystals, 83 quadrupole couplings of various elements lay typically 10% from the measured ones, and within 25% four times in five, though small ones can be far off."}, "notes": ["The gradients are for atoms at rest. Vzz is the tensor's principal value of largest size. A coupling is the size of eQVzz/h, for the isotope's tabulated quadrupole moment Q (Stone, IAEA, INDC(NDS)-0833, 2021). A site's number counts its element's sites in the structure's order.", "The remaining notes are on the crystal's structure and ground state.", "In a wide-gap oxide of Ti, V, Nb, Ta, Mo or W, the gap in r²SCAN is typically 0 to 15% below the measured edge of absorption, by our tests."], "values": {"sites": {"Na1": {"Vzz_1e21_V_per_m2": -0.66, "asymmetry": 0.0, "Vzz_axis": "along c", "isotope": "23Na", "quadrupole_coupling_size_MHz": 1.65, "highest_NQR_line_MHz": 0.826}, "Na2": {"Vzz_1e21_V_per_m2": -0.53, "asymmetry": 0.0, "Vzz_axis": "along c", "isotope": "23Na", "quadrupole_coupling_size_MHz": 1.33, "highest_NQR_line_MHz": 0.665}, "Nb": {"Vzz_1e21_V_per_m2": 2.43, "asymmetry": 0.0, "isotope": "93Nb", "quadrupole_coupling_size_MHz": 18.8, "highest_NQR_line_MHz": 3.14}, "P": {"Vzz_1e21_V_per_m2": -5.75, "asymmetry": 0.56}, "O1": {"Vzz_1e21_V_per_m2": 13.3, "asymmetry": 0.44, "isotope": "17O", "quadrupole_coupling_size_MHz": 8.25, "highest_NQR_line_MHz": 2.39}, "O2": {"Vzz_1e21_V_per_m2": 7.42, "asymmetry": 0.14, "isotope": "17O", "quadrupole_coupling_size_MHz": 4.6, "highest_NQR_line_MHz": 1.37}, "O3": {"Vzz_1e21_V_per_m2": 10.0, "asymmetry": 0.06, "isotope": "17O", "quadrupole_coupling_size_MHz": 6.22, "highest_NQR_line_MHz": 1.86}, "O4": {"Vzz_1e21_V_per_m2": 9.46, "asymmetry": 0.09, "isotope": "17O", "quadrupole_coupling_size_MHz": 5.86, "highest_NQR_line_MHz": 1.75}}}, "structure": {"cell": {"a": 9.098, "c": 12.652}, "sites": [["Na", "2a", 0, 0, 0.25], ["Na", "2b", 0, 0, 0], ["Nb", "4f", "1/3", "2/3", 0.0264], ["P", "12i", 0.0223, 0.36, 0.6346], ["O", "6h", 0.4432, 0.3786, 0.25], ["O", "12i", 0.0419, 0.2096, 0.6265], ["O", "12i", 0.1433, 0.5104, 0.5647], ["O", "12i", 0.1612, 0.6771, 0.1134]], "relaxed_in": "r²SCAN", "starting_structure": "a calculated one from the Materials Project"}, "ground_state": {"method": "r²SCAN", "program": "dft", "energy_above_hull_meV_per_atom": 0, "magnetic_order": "none"}, "run_times": {"this_property": ["r²SCAN single point with electric field gradients (62 atoms, 48 k-points): 17 s on 16 vCPUs (AMD EPYC)."]}}